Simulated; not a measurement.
{"formula": "Li2V18O39", "space_group": "C2/m", "property": "band gap", "method": {"name": "HSE06, without phonons or spin–orbit coupling", "program": "dft", "known_error": "In our tests HSE06 and r²SCAN disagreed on which magnets are half-metals, as on Co₂MnSi and Co₂FeSi, and we have no test of one spin's gap against measurement."}, "notes": ["HSE06 exaggerates a metal's splitting of the spins, and can make a half-metal of one that really has no such gap, or no moments.", "The calculation keeps the crystal's symmetry, so it could miss a gap that needs orbitals or charges to order, or atoms to pair.", "The remaining notes are on the crystal's structure and ground state.", "r²SCAN+U can choose the wrong magnetic order, or give one to a crystal that really has none.", "A U can give moments to a compound with one d electron that really has none, as it does the metal SrVO₃, and VO₂, whose ions really pair."], "caution": "The crystal's structure or ground state is in some doubt; see the notes after the results.", "values": {"band_gap_eV": 0.0, "gap_of_one_spin_eV": 3.74, "sizes_of_the_largest_moments_within_atomic_spheres_μB": {"V": 0.87, "O": 0.22}}, "structure": {"cell": {"a": 21.952, "b": 3.664, "c": 17.212, "beta": 105.28}, "sites": [["Li", "4i", 0.2417, 0, 0.341], ["V", "4i", 0.0503, 0, 0.0984], ["V", "4i", 0.0885, 0, 0.8249], ["V", "4i", 0.1409, 0, 0.6558], ["V", "4i", 0.1892, 0, 0.0212], ["V", "4i", 0.2427, 0, 0.8476], ["V", "4i", 0.2986, 0, 0.5513], ["V", "4i", 0.3811, 0, 0.7614], ["V", "4i", 0.4343, 0, 0.4727], ["V", "4i", 0.4782, 0, 0.3099], ["O", "2a", 0, 0, 0], ["O", "4i", 0.026, 0, 0.8604], ["O", "4i", 0.0503, 0, 0.7015], ["O", "4i", 0.081, 0, 0.5457], ["O", "4i", 0.1089, 0, 0.2147], ["O", "4i", 0.1253, 0, 0.0536], ["O", "4i", 0.1535, 0, 0.9086], ["O", "4i", 0.1738, 0, 0.7693], ["O", "4i", 0.2091, 0, 0.6332], ["O", "4i", 0.2306, 0, 0.4501], ["O", "4i", 0.2551, 0, 0.1245], ["O", "4i", 0.2815, 0, 0.9676], ["O", "4i", 0.3006, 0, 0.8028], ["O", "4i", 0.3313, 0, 0.6661], ["O", "4i", 0.3632, 0, 0.5221], ["O", "4i", 0.3848, 0, 0.354], ["O", "4i", 0.4152, 0, 0.2048], ["O", "4i", 0.4368, 0, 0.8763], ["O", "4i", 0.4544, 0, 0.7166], ["O", "4i", 0.4944, 0, 0.5724]], "relaxed_in": "r²SCAN+U (U = 1 eV on V)", "starting_structure": "a measured one from the Crystallography Open Database"}, "ground_state": {"method": "r²SCAN+U", "program": "dft", "energy_above_hull_meV_per_atom": 29, "band_gap_eV": 0.0, "magnetic_order": "ferromagnetic", "kind_of_order_is_decided_in_this_method": false}, "notes_on_the_results": {"notes": ["It is a half-metal in HSE06: the minority spin has a gap of 3.74 eV, with the Fermi level about 2.8 eV above the gap's lower edge.", "In r²SCAN+U it is a half-metal too.", "The remaining notes are on the crystal's structure and ground state.", "The magnetic order is undecided, since the lowest states are too close to rank with confidence.", "The crystal comes out as a metal with its U, which suits insulators: a U favours moments, and an order of charges or orbitals that would open a gap can be missed."]}, "run_times": {"this_property": ["HSE06 single point with band energies, 2 runs (59 atoms, 12 k-points, bands at 5 k-points, spin-polarised): 2.8 to 3.9 min each on 32 vCPUs (AMD EPYC).", "PBEsol+U single point, 4 runs (59 atoms, 5 k-points, spin-polarised): 18 to 74 s each on 4 vCPUs (AMD EPYC), summing to 3.4 min.", "PBEsol+U search for the lowest filling of the orbitals (59 atoms, 5 k-points, spin-polarised, light settings): 4.6 min on 16 vCPUs (AMD EPYC).", "Together these used 5.1 vCPU-hours."]}}